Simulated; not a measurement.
{"formula": "PbHg2TeO6", "space_group": "R-3", "property": "relaxed structure and formation energy", "method": {"name": "r²SCAN", "program": "dft", "known_error": "On oxides and halides in our tests, it missed measured formation enthalpies by 0.07 eV per atom and volumes by 1% on average. Its competing phases and elements may have used any of our builds. Put on one zero, their energies agreed within 0.13 meV per atom in nine of ten, but about one magnetic run in fifty ended in another state."}, "notes": ["The values with spin–orbit coupling rest on a further run, with no atom moved. All the others leave it out. In our tests on four compounds of Pb, formation energies lay 0.12 eV per atom below measured enthalpies on average without the coupling, and 0.03 below with it.", "The hull is built from a list of measured and predicted phases of these elements, in the same method. Most of those were relaxed by a learned potential and then loosely by DFT, which in a few left the potential's cell as it was.", "Without spin–orbit coupling, which lowers free atoms of Tl, Pb, Bi and Po, the cohesive energy is too high.", "Our list of phases has no other structure of this formula, so none was compared.", "The gap in r²SCAN is typically 20 to 30% too narrow, by our tests."], "structure": {"cell": {"a": 5.844, "c": 14.71}, "sites": [["Pb", "3a", 0, 0, 0], ["Hg", "6c", 0, 0, 0.2489], ["Te", "3b", 0, 0, 0.5], ["O", "18f", 0.0107, 0.2755, 0.5769]], "relaxed_in": "r²SCAN", "before_relaxation": {"source": "a calculated one from the Alexandria database", "space_group": "R-3", "cell": {"a": 5.832, "c": 15.813}, "sites": [["Pb", "3a", 0, 0, 0], ["Hg", "6c", 0, 0, 0.2301], ["Te", "3b", 0, 0, 0.5], ["O", "18f", 0.0243, 0.289, 0.5716]]}}, "values": {"formation_energy_eV_per_atom": -0.855, "energy_above_hull_meV_per_atom": 42, "cohesive_energy_eV_per_atom": 3.16, "band_gap_eV": 1.54, "gap_is_direct": false, "least_direct_gap_eV": 2.1, "density_g_per_cm3": 9.53, "volume_Å3_per_atom": 14.5, "magnetic_order": "none", "formation_energy_with_spin_orbit_eV_per_atom": -0.81, "band_gap_with_spin_orbit_eV": 1.48, "least_direct_gap_with_spin_orbit_eV": 2.04, "dimensions_of_bonding": 3, "is_polar": false, "nearest_neighbours_Å": {"Te–O": 1.94, "Hg–O": 2.2, "Pb–O": 2.49}, "neighbours": {"Pb": "6 O at 2.49 Å [PbO₆ octahedron, angles 85 to 95°]", "Hg": "3 O at 2.20 Å [HgO₃ trigonal plane]", "Te": "6 O at 1.94 Å [TeO₆ octahedron]", "O": "1 Te at 1.94 Å, 1 Hg at 2.20 Å (Te–O–Hg 120°) and 1 Pb at 2.49 Å"}, "shortest_distances_of_other_pairs_Å": {"Pb–Hg": 3.6}, "lowest_mixture_of_other_formulas": [{"formula": "Hg3TeO6", "space_group": "Ia-3", "share_of_atoms": 0.5, "formation_energy_eV_per_atom": -0.708, "structure_is_from": "the Materials Project"}, {"formula": "Pb2TeO5", "space_group": "C2/c", "share_of_atoms": 0.4, "formation_energy_eV_per_atom": -1.255, "structure_is_from": "the Materials Project"}, {"formula": "HgO", "space_group": "Pnma", "share_of_atoms": 0.1, "formation_energy_eV_per_atom": -0.403, "structure_is_from": "the Materials Project"}], "energy_above_that_mixture_meV_per_atom": 42}, "notes_on_the_results": {"notes": ["DFT reaches this structure both by itself and after a learned potential has taken the relaxation's first steps. No distortion of lower symmetry was looked for, except any that an order of spins or orbitals brings, so the crystal may be unstable against one.", "Through its 6 O, Pb shares corners with 6 Hg and 6 Te. Through its 3 O, Hg shares corners with 3 Pb and 3 Te. Through its 6 O, Te shares corners with 6 Pb and 6 Hg.", "The formation energy is relative to fcc Pb, solid Hg, trigonal Te and O₂ molecules.", "No moments survive from a start with parallel spins.", "The band gap is indirect, from the zone-boundary point k = (0, 0.5, 1) to the zone-boundary point k = (0, 0, 1.5). The least direct gap lies at the zone-boundary point k = (0, 0, 1.5). Here k is in the reciprocal axes of the conventional cell."]}, "run_times": {"relaxation_and_ground_state": ["The learned potential PET-MAD, first guess at the structure, which DFT may not use (10 atoms): 10 s on 4 vCPUs (AMD EPYC).", "r²SCAN single point, 4 runs (10 atoms): from 6 s (50 k-points) to 15 s (320 k-points) on 4 vCPUs (Intel Xeon), summing to 43 s.", "r²SCAN relaxation, 3 runs (10 atoms): from 10 s (50 k-points, 2 steps) to 21 s (50 k-points, 8 steps) on 4 vCPUs (Intel Xeon), summing to 52 s.", "r²SCAN single point with band energies, 2 runs (10 atoms, 4×4×4 k-mesh): 8 s (bands at 33 k-points) and 21 s (bands at 81 k-points) on 4 vCPUs (Intel Xeon).", "r²SCAN+SOC single point with band energies (10 atoms, 50 k-points, bands at 10 k-points): 16 s on 4 vCPUs (Intel Xeon).", "Together these used 10 vCPU-minutes."]}}